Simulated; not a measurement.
{"material": "amorphous SiO₂/largely crystalline HfO₂ with an oxide layer of 75% Tm and 25% C", "family": "dipole layers between amorphous silica and largely crystalline hafnia", "design": {"dopant": "Tm", "codopant": "C", "share": 25}, "added_cations_1e14_per_cm2": {"C": 1.81, "Tm": 5.44}, "method": "Learned potentials made this structure. NEP89 quenched the two films, and PET-MAD relaxed them, and then, with every mass set to 25 u, melted the middle of the stack at 5000 K, held it at 3200 K for 4.5 ps, cooled it to 1400 K in 9 ps and then to 100 K, and relaxed it. r²SCAN in our DFT code at 500 eV (PAW, Γ point, dipole correction) then relaxed it for up to 12 steps, towards 0.12 eV/Å. Atoms tagged 0 stayed where the potentials put them, and those tagged 2 moved as one body. The undoped stacks' and crystalline oxides' values were calculated beforehand in our DFT code, with the same PAW files. A threshold shift is the vacuum step of a blank, which is the same stack with a layer of HfO₂, less this stack's. The learned potential is poor for open 4f shells, so it melted Lu in place of Tm, and only the DFT relaxation tells the two apart. There Tm is trivalent, with its 4f electrons held in the core, so their levels are left out of the gap. In trials with C alone, no chain of bonds joined the silica to the hafnia in 12 of 16 cells. The shift of such a cell is that of two separate faces with the oxide between them, and not of a bonded gate stack. About half of the carbon was free CO₂.", "check_against_measurements": "This method missed its check: for six elements, differences between mean shifts were 0.32 V off, where 0.25 was allowed and predicting no change gives 0.44. That supports a large change's direction, and not its size. The other quantities are unchecked. No measured shift was compared for C. No measured shift was compared for Tm.", "limits": "There is no silicon channel, gate metal or fixed charge, and the layer was put at the interface by hand. The potentials have no explicit long-range electrostatics. PET-MAD's energies favour large dipoles more than r²SCAN's do, so it probably exaggerates differences between layers. The slab's free faces can set its gap. The melt's height is fixed by an assumed volume for each oxide, which the added thickness mostly repeats.", "note": "This is one small glass. Its step scatters from glass to glass by 0.6 to 1.2 V, depending on the layer, so only the mean of many is a prediction. A state's shares are as our DFT code divides it among the atoms, and another division would give other shares.", "caution": "Some of these results are doubtful; see the notes after them.", "zero_of_the_shifts": "The blank only adds HfO₂ to HfO₂, which should shift nothing, yet its vacuum step lies 0.26 ± 0.05 V from that of the stack with no layer, for an unknown cause. So the zero of these shifts is unsure by about that much, and those from the blank were mostly more negative than the measured ones.", "threshold_shift_of_all_cells_V": {"mean": -0.318, "standard_error": 0.092, "cells": 124, "mean_from_the_stack_with_no_layer": -0.047}, "r2SCAN": {"vacuum_step_hafnia_less_silica_eV": -1.81, "slab_gap_eV": 3.723, "highest_filled_state_shares": {"O": 0.95, "Si": 0.02, "Hf": 0.0, "C": 0.0, "Tm": 0.03}, "lowest_empty_state_shares": {"O": 0.4, "Si": 0.0, "Hf": 0.6, "C": 0.0, "Tm": 0.0}, "threshold_shift_V": 0.533, "largest_force_left_eV_per_angstrom": 0.246, "dopants": {"C": {"effective_coordination_number": 2.82, "oxygen_bond_angstrom": 1.276, "share_of_its_oxygens_on_Si": 0.5, "share_of_its_oxygens_on_Hf": 0.0}, "Tm": {"effective_coordination_number": 4.96, "oxygen_bond_angstrom": 2.194, "share_of_its_oxygens_on_Si": 0.3, "share_of_its_oxygens_on_Hf": 0.61}}, "Si_O_Si_bridges": 42, "oxygens_on_one_Si": 12, "O_O_bonds": 0}, "structure_from_the_learned_potentials": {"cell_angstrom": [10.5, 10.5, 29.0], "elements": "O O O O O O Si O Si Si Si O O O O O Si Si Si O O O O O O Si Si Si O O O Si O O O O Si O O O O Si O O O O Si Si O O Si Si O O Si O O O O O Si Si Si Si O O O Si O O O Si O O Hf O O Hf Hf Hf O O O Hf O O O O Hf O O O Hf O O Hf O O O O Hf O Hf O O Hf O O O O O O Hf Hf Hf O Hf Hf O O O Hf Hf O Hf O O O Hf O Hf O O O O O O O O Hf Hf O O Hf C O Tm O O O O Tm O Tm O O Tm O O Tm C O O Tm O", "tags": "010001100100101110101101100111011110100001101111011100001100000110101010222211121121122122122121222111221222211122111111122211121211212121222211111111111111111111111", "positions_angstrom": [[2.609, 7.785, 8.077], [6.072, 6.32, 11.196], [5.663, 5.964, 8.294], [4.306, 8.141, 6.128], [8.296, 1.01, 5.965], [7.823, 8.099, 12.102], [9.072, 4.156, 11.377], [8.242, 5.737, 7.289], [5.286, 4.387, 8.228], [0.817, 3.731, 13.555], [10.488, 8.053, 6.242], [6.395, 3.799, 7.218], [3.745, 5.175, 11.073], [2.153, 3.563, 5.508], [5.542, 3.956, 9.79], [1.271, 9.794, 9.172], [2.718, 3.967, 11.299], [8.825, 5.439, 5.802], [1.286, 8.18, 8.92], [3.838, 4.085, 7.566], [4.858, 1.027, 10.006], [0.153, 7.154, 12.796], [0.274, 1.742, 5.798], [8.623, 5.687, 11.562], [7.268, 2.824, 14.256], [6.728, 1.001, 6.295], [0.624, 3.317, 6.043], [7.702, 3.071, 15.824], [7.831, 7.074, 9.51], [9.688, 3.962, 9.885], [6.477, 1.127, 7.923], [5.801, 0.199, 9.033], [3.323, 2.431, 11.598], [7.064, 9.924, 9.842], [5.614, 4.16, 12.54], [6.797, 8.0, 7.313], [0.532, 3.34, 9.22], [1.538, 8.068, 5.725], [9.853, 0.628, 7.993], [2.889, 5.972, 6.053], [6.051, 10.086, 5.872], [1.184, 8.033, 11.94], [5.876, 1.616, 12.389], [4.785, 4.361, 5.149], [9.287, 2.988, 16.014], [1.804, 3.984, 9.979], [4.541, 1.251, 11.567], [0.06, 0.318, 9.377], [9.567, 6.902, 5.505], [0.64, 1.777, 9.796], [6.682, 2.957, 12.788], [7.603, 6.819, 11.084], [9.976, 4.324, 5.473], [4.895, 9.647, 8.193], [7.15, 6.618, 8.106], [6.222, 2.207, 5.312], [7.08, 4.518, 16.226], [1.249, 7.489, 10.367], [7.487, 4.775, 5.04], [0.604, 3.731, 7.597], [3.409, 4.463, 6.032], [5.507, 8.925, 6.875], [6.265, 3.812, 5.598], [5.319, 4.907, 11.132], [3.882, 10.486, 12.259], [0.049, 7.833, 7.894], [10.082, 3.721, 12.545], [2.859, 7.511, 6.493], [2.014, 4.396, 12.683], [9.984, 9.557, 5.894], [7.794, 3.246, 11.668], [9.77, 0.587, 6.386], [8.69, 3.622, 21.946], [1.697, 8.873, 21.953], [6.94, 10.287, 22.432], [3.44, 1.227, 23.961], [10.384, 7.51, 19.674], [3.278, 0.839, 18.654], [1.926, 8.225, 19.689], [5.192, 2.374, 23.534], [0.582, 8.226, 15.738], [8.814, 7.178, 17.122], [3.445, 8.918, 23.912], [1.802, 3.675, 19.713], [3.437, 10.03, 20.311], [1.693, 6.152, 22.144], [6.943, 6.478, 23.956], [1.402, 1.721, 19.388], [6.942, 5.037, 22.43], [1.692, 3.624, 21.949], [8.112, 8.84, 14.184], [5.195, 3.62, 21.948], [3.441, 10.286, 22.435], [7.089, 10.142, 20.315], [8.692, 8.871, 21.95], [8.652, 8.602, 19.838], [10.443, 6.478, 23.958], [5.19, 0.9, 22.146], [6.942, 1.228, 23.956], [10.476, 4.573, 20.234], [7.046, 6.078, 17.444], [10.482, 0.312, 16.594], [8.691, 2.375, 23.531], [3.443, 3.669, 23.906], [5.246, 0.07, 18.479], [1.694, 7.622, 23.536], [1.692, 0.901, 22.145], [10.441, 1.229, 23.959], [3.444, 6.476, 23.957], [8.599, 9.863, 18.171], [10.229, 10.028, 20.332], [3.923, 7.719, 19.284], [10.442, 10.288, 22.434], [3.442, 5.037, 22.43], [1.839, 9.801, 16.239], [3.582, 8.924, 16.627], [5.146, 4.121, 19.718], [3.936, 6.995, 17.193], [6.908, 7.688, 19.35], [1.657, 9.732, 18.433], [3.337, 4.903, 20.336], [5.193, 7.624, 23.532], [1.692, 2.374, 23.534], [10.441, 8.919, 23.909], [5.347, 8.979, 19.833], [6.619, 2.64, 19.443], [8.591, 4.948, 18.383], [8.692, 0.898, 22.144], [10.421, 0.539, 18.659], [5.19, 8.872, 21.947], [7.11, 0.989, 18.467], [6.062, 8.378, 13.452], [5.193, 6.149, 22.142], [6.92, 4.932, 20.393], [6.94, 8.92, 23.906], [5.147, 5.372, 18.172], [6.942, 3.671, 23.908], [2.482, 1.221, 16.858], [10.439, 3.67, 23.905], [10.442, 5.038, 22.431], [8.693, 7.624, 23.535], [8.693, 6.15, 22.144], [1.206, 4.124, 17.862], [8.496, 3.706, 19.845], [7.306, 8.437, 13.297], [9.022, 1.933, 18.975], [9.133, 8.965, 16.088], [3.324, 6.709, 15.295], [3.772, 2.671, 19.178], [0.889, 9.624, 11.921], [9.291, 10.084, 10.206], [10.447, 5.982, 18.12], [1.167, 2.232, 14.05], [1.349, 6.652, 14.412], [2.503, 10.018, 14.429], [8.046, 1.421, 10.035], [1.946, 0.612, 12.781], [7.078, 1.8, 16.691], [1.933, 6.903, 18.139], [0.788, 2.729, 16.23], [8.128, 0.229, 10.042], [2.586, 7.714, 12.807], [5.822, 7.37, 16.594], [4.016, 8.479, 14.158], [0.757, 4.619, 14.906]]}, "structure_after_r2SCAN": {"cell_angstrom": [10.5, 10.5, 29.0], "elements": "O O O O O O Si O Si Si Si O O O O O Si Si Si O O O O O O Si Si Si O O O Si O O O O Si O O O O Si O O O O Si Si O O Si Si O O Si O O O O O Si Si Si Si O O O Si O O O Si O O Hf O O Hf Hf Hf O O O Hf O O O O Hf O O O Hf O O Hf O O O O Hf O Hf O O Hf O O O O O O Hf Hf Hf O Hf Hf O O O Hf Hf O Hf O O O Hf O Hf O O O O O O O O Hf Hf O O Hf C O Tm O O O O Tm O Tm O O Tm O O Tm C O O Tm O", "tags": "010001100100101110101101100111011110100001101111011100001100000110101010222211121121122122122121222111221222211122111111122211121211212121222211111111111111111111111", "positions_angstrom": [[2.609, 7.785, 8.077], [5.905, 6.338, 11.073], [5.663, 5.964, 8.294], [4.306, 8.141, 6.128], [8.296, 1.01, 5.965], [7.507, 8.071, 12.124], [8.87, 4.106, 11.234], [8.242, 5.737, 7.289], [5.286, 4.387, 8.228], [0.576, 3.738, 13.436], [10.488, 8.053, 6.242], [6.395, 3.799, 7.218], [3.582, 5.201, 11.028], [2.153, 3.563, 5.508], [5.445, 3.952, 9.792], [1.274, 9.818, 9.125], [2.549, 4.009, 11.285], [8.825, 5.439, 5.802], [1.288, 8.2, 8.904], [3.838, 4.085, 7.566], [4.812, 1.054, 9.98], [-0.221, 7.309, 12.579], [0.274, 1.742, 5.798], [8.413, 5.621, 11.547], [7.111, 2.898, 14.206], [6.728, 1.001, 6.295], [0.624, 3.317, 6.043], [7.18, 3.278, 15.8], [7.802, 7.082, 9.52], [9.453, 3.923, 9.724], [6.477, 1.127, 7.923], [5.772, 0.215, 9.032], [3.183, 2.484, 11.503], [7.012, 9.918, 9.841], [5.462, 4.232, 12.519], [6.797, 8.0, 7.313], [0.388, 3.341, 9.203], [1.538, 8.068, 5.725], [9.853, 0.628, 7.993], [2.889, 5.972, 6.053], [6.051, 10.086, 5.872], [0.99, 8.099, 11.885], [5.658, 1.666, 12.406], [4.785, 4.361, 5.149], [8.716, 3.298, 16.278], [1.564, 4.073, 10.026], [4.374, 1.284, 11.511], [0.037, 0.304, 9.388], [9.567, 6.902, 5.505], [0.552, 1.791, 9.822], [6.494, 2.998, 12.74], [7.443, 6.805, 11.064], [9.976, 4.324, 5.473], [4.895, 9.647, 8.193], [7.15, 6.618, 8.106], [6.222, 2.207, 5.312], [6.428, 4.719, 15.984], [1.238, 7.523, 10.355], [7.487, 4.775, 5.04], [0.604, 3.731, 7.597], [3.409, 4.463, 6.032], [5.507, 8.925, 6.875], [6.265, 3.812, 5.598], [5.154, 4.935, 11.091], [3.662, 10.549, 12.184], [0.049, 7.833, 7.894], [10.002, 3.633, 12.264], [2.859, 7.511, 6.493], [1.89, 4.355, 12.722], [9.984, 9.557, 5.894], [7.611, 3.202, 11.614], [9.77, 0.587, 6.386], [7.879, 3.828, 21.848], [0.886, 9.079, 21.855], [6.13, 10.492, 22.333], [2.63, 1.433, 23.862], [9.533, 7.718, 19.573], [2.511, 1.058, 18.584], [1.084, 8.484, 19.636], [4.381, 2.58, 23.436], [-0.073, 8.456, 15.61], [8.056, 7.368, 16.931], [2.635, 9.124, 23.813], [1.032, 3.891, 19.615], [2.631, 10.258, 20.225], [0.883, 6.357, 22.045], [6.132, 6.683, 23.857], [0.59, 1.971, 19.173], [6.131, 5.242, 22.332], [0.882, 3.829, 21.851], [7.476, 9.018, 14.118], [4.384, 3.826, 21.849], [2.631, 10.492, 22.337], [6.288, 10.356, 20.223], [7.881, 9.077, 21.851], [7.841, 8.832, 19.74], [9.633, 6.683, 23.86], [4.38, 1.105, 22.048], [6.132, 1.434, 23.858], [9.669, 4.781, 20.093], [6.285, 6.294, 17.163], [9.846, 0.538, 16.48], [7.88, 2.58, 23.433], [2.633, 3.875, 23.807], [4.47, 0.299, 18.393], [0.884, 7.828, 23.437], [0.882, 1.107, 22.047], [9.631, 1.435, 23.86], [2.633, 6.681, 23.858], [7.843, 10.075, 18.046], [9.467, 10.225, 20.223], [3.09, 7.887, 19.361], [9.632, 10.494, 22.336], [2.632, 5.242, 22.332], [1.24, 9.972, 16.131], [2.857, 8.995, 16.747], [4.367, 4.329, 19.645], [3.085, 7.06, 17.298], [6.09, 7.962, 19.166], [0.88, 9.957, 18.333], [2.554, 5.128, 20.236], [4.382, 7.829, 23.433], [0.882, 2.58, 23.435], [9.631, 9.125, 23.811], [4.533, 9.195, 19.728], [5.81, 2.86, 19.323], [7.706, 5.196, 18.305], [7.882, 1.104, 22.045], [9.626, 0.748, 18.531], [4.38, 9.077, 21.849], [6.34, 1.205, 18.38], [5.581, 8.203, 13.296], [4.382, 6.354, 22.043], [6.116, 5.137, 20.323], [6.129, 9.126, 23.808], [4.446, 5.578, 18.077], [6.132, 3.876, 23.81], [1.894, 1.383, 16.74], [9.629, 3.876, 23.807], [9.631, 5.244, 22.333], [7.882, 7.829, 23.436], [7.882, 6.356, 22.046], [0.567, 4.41, 17.765], [7.681, 3.918, 19.741], [6.806, 8.424, 13.21], [8.206, 2.096, 18.987], [8.493, 9.213, 15.972], [2.53, 6.696, 15.447], [2.975, 2.886, 19.136], [0.758, 9.701, 11.81], [9.249, 10.009, 10.14], [9.634, 6.149, 18.053], [0.831, 2.269, 14.063], [0.682, 6.794, 14.365], [2.186, 10.039, 14.433], [8.053, 1.382, 10.055], [1.764, 0.682, 12.749], [6.431, 2.045, 16.618], [1.108, 7.125, 18.125], [0.24, 2.912, 16.165], [8.102, 0.181, 10.03], [2.211, 7.712, 12.951], [4.954, 7.496, 16.295], [3.648, 8.348, 14.445], [0.22, 4.67, 14.709]]}, "notes_on_the_results": {"known_limit": "Where our DFT code holds a lanthanide's 4f shell in the core, it uses pslibrary's PAW files with an added f projector. That projector was set by agreement with VASP, so a repeat in VASP isn't wholly independent. "}, "run_times": ["melt and quench of 2 cells with the learned potential PET-MAD, 64 runs (165 atoms): 2,733 to 6,020 s each on 4 vCPUs (AMD EPYC).", "r²SCAN relaxation in our DFT code, 126 runs (165 atoms): 150 to 1,183 s each on 16 vCPUs (AMD EPYC, Intel Xeon).", "HSE06 single point in our DFT code, 4 runs (165 atoms): 540 to 1,807 s each on 16 vCPUs (AMD EPYC, Intel Xeon)."]}